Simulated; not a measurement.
{"formula": "C16H14IN5", "space_group": "P2_1", "property": "Bader charges", "method": {"name": "r²SCAN+rVV10, with Bader's analysis of the density", "program": "our DFT code", "known_error": "In our tests on over 100 crystals, our DFT code's and VASP's mean charges of an element differed by 0.01 e in the median, and by about 0.3 e at most, in perchlorates, where our DFT code's match a calculation with all the electrons."}, "notes": ["Sites are numbered by element in the order of the structure's list, and are given only where an element's atoms differ by 0.05 e or more.", "A Bader charge is not an oxidation state: in a salt it's usually smaller, and in an alloy it also counts how the atoms share the space.", "Our own script averages the atoms' charges, and gives any maximum of the density on a bond between two like atoms of a non-metal or metalloid to those atoms.", "The values leave out spin–orbit coupling.", "The remaining notes are on the crystal's structure and ground state.", "In a crystal of molecules, the gap in r²SCAN+rVV10 was typically 35 to 45% narrower than by G₀W₀ in our tests."], "values": {"mean_charges_e": {"C": 0.11, "H": 0.09, "N": -0.63, "I": 0.09}, "charges_of_unlike_sites_e": {"C1": 0.36, "C2": 0.0, "C3": -0.05, "C4": -0.03, "C5": -0.03, "C6": 0.0, "C7": 0.4, "C8": -0.28, "C9": -0.01, "C10": -0.04, "C11": 0.0, "C12": 1.63, "C13": -0.03, "C14": -0.04, "C15": -0.02, "C16": -0.03, "H1": 0.1, "H2": 0.05, "H3": 0.03, "H4": 0.03, "H5": 0.04, "H6": 0.05, "H7": 0.04, "H8": 0.07, "H9": 0.07, "H10": 0.06, "H11": 0.07, "H12": 0.07, "H13": 0.49, "H14": 0.05, "N1": -0.9, "N2": -0.11, "N3": -0.14, "N4": -1.29, "N5": -0.71}, "mean_basin_volumes_Å3": {"C": 10.2, "H": 6.5, "N": 13.1, "I": 48.6}}, "structure": {"cell": {"a": 8.216, "b": 8.382, "c": 11.369, "beta": 102.98}, "sites": [["C", "2a", 0.0166, -0.0002, 0.3965], ["C", "2a", 0.054, 0.0923, 0.2885], ["C", "2a", 0.0571, 0.2267, 0.693], ["C", "2a", 0.107, 0.3674, 0.6459], ["C", "2a", 0.1727, 0.1084, 0.7374], ["C", "2a", 0.2075, 0.4329, 0.1826], ["C", "2a", 0.2103, 0.1982, 0.3211], ["C", "2a", 0.2387, 0.5, 0.078], ["C", "2a", 0.2489, 0.2741, 0.2099], ["C", "2a", 0.2744, 0.3883, 0.644], ["C", "2a", 0.3124, 0.4126, 0], ["C", "2a", 0.3286, 0.9877, 0.4575], ["C", "2a", 0.325, 0.1859, 0.1332], ["C", "2a", 0.3403, 0.13, 0.7358], ["C", "2a", 0.3565, 0.2548, 0.0296], ["C", "2a", 0.3907, 0.2701, 0.6893], ["H", "2a", 0.0328, 0.5822, 0.5456], ["H", "2a", 0.0547, 0.6657, 0.7494], ["H", "2a", 0.0735, 0.7111, 0.3056], ["H", "2a", 0.0704, 0.0071, 0.219], ["H", "2a", 0.1334, -0.0012, 0.7735], ["H", "2a", 0.1535, 0.5029, 0.2441], ["H", "2a", 0.1901, 0.2926, 0.3835], ["H", "2a", 0.3129, 0.4971, 0.6065], ["H", "2a", 0.3362, 0.4651, 0.9184], ["H", "2a", 0.3615, 0.0633, 0.1558], ["H", "2a", 0.4304, 0.0371, 0.7695], ["H", "2a", 0.416, 0.186, 0.9705], ["H", "2a", 0.4671, 0.1498, 0.3909], ["H", "2a", 0.5207, 0.2869, 0.6867], ["N", "2a", 0.1756, 0.9376, 0.4652], ["N", "2a", 0.1943, 0.8193, 0.5484], ["N", "2a", 0.3529, 0.8015, 0.587], ["N", "2a", 0.3519, 0.099, 0.3784], ["N", "2a", 0.4424, 0.9035, 0.5343], ["I", "2a", 0.1767, 0.7413, 0.0389]], "relaxed_in": "r²SCAN+rVV10", "starting_structure": "a measured one from the Crystallography Open Database"}, "ground_state": {"method": "r²SCAN+rVV10", "program": "our DFT code", "energy_above_hull_meV_per_atom": 271, "magnetic_order": "none"}, "notes_on_the_results": {"notes": ["The basins leave out 4% of the cell, where the density is under 0.001 electrons per bohr³.", "The remaining notes are on the crystal's structure and ground state.", "Its volume ends 6% smaller than in the measured structure from which it began. The calculation leaves out thermal and zero-point expansion."]}, "run_times": {"this_property": ["Our DFT code, r²SCAN+rVV10 single point with Bader charges (72 atoms, 60 k-points): 37 s on 16 vCPUs (AMD EPYC)."]}}